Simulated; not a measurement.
{"formula": "C16H15NO3S2", "space_group": "P-1", "property": "effective masses", "method": {"name": "r²SCAN+rVV10 without spin–orbit coupling or phonons, as the bare bands' conductivity masses, averaged over each edge's carriers at 300 K", "program": "The DFT code and BoltzTraP2 26.3.1"}, "notes": ["A carrier's mass is the harmonic mean over directions.", "The distance to the next band is the least at one k-point, among the states within 0.1 eV of the edge.", "Values are capped at 50 mₑ. A heavier mass is only rough, and the interpolation's noise can make it far too light.", "Coordinates of k are in the reciprocal axes of the conventional cell.", "The remaining notes are on the crystal's structure and ground state.", "In a crystal of molecules, the gap in r²SCAN+rVV10 was typically 35 to 45% narrower than by G₀W₀ in our tests."], "structure": {"cell": {"a": 8.601, "b": 9.143, "c": 11.012, "alpha": 105.73, "beta": 92.1, "gamma": 111.53}, "sites": [["C", "2i", 0.0003, 0.1429, 0.1367], ["C", "2i", 0.077, 0.3285, 0.5622], ["C", "2i", 0.0824, 0.3418, 0.6922], ["C", "2i", 0.0838, 0.7071, 0.5193], ["C", "2i", 0.154, 0.9687, 0.852], ["C", "2i", 0.1641, 0.1563, 0.1818], ["C", "2i", 0.2247, 0.3454, 0.5083], ["C", "2i", 0.2303, 0.3688, 0.766], ["C", "2i", 0.2428, 0.8203, 0.9587], ["C", "2i", 0.292, 0.9473, 0.9064], ["C", "2i", 0.3254, 0.2574, 0.1756], ["C", "2i", 0.3409, 0.0897, 0.2846], ["C", "2i", 0.3729, 0.37, 0.5802], ["C", "2i", 0.3746, 0.3807, 0.7087], ["C", "2i", 0.3797, -0.0052, 0.3613], ["C", "2i", 0.439, 0.2148, 0.2423], ["H", "2i", 0.0302, 0.6673, 0.2639], ["H", "2i", 0.0587, 0.6507, 0.5959], ["H", "2i", 0.1484, 0.8405, 0.5656], ["H", "2i", 0.165, 0.0624, 0.8064], ["H", "2i", 0.1698, 0.665, 0.4632], ["H", "2i", 0.2237, 0.3407, 0.4088], ["H", "2i", 0.2329, 0.3802, 0.8669], ["H", "2i", 0.3196, 0.7756, 0.0062], ["H", "2i", 0.323, 0.8621, 0.3128], ["H", "2i", 0.3328, 0.0176, 0.4528], ["H", "2i", 0.4288, 0.361, 0.0362], ["H", "2i", 0.4227, 0.0219, 0.9059], ["H", "2i", 0.4247, 0.7314, 0.7442], ["H", "2i", 0.4867, 0.3813, 0.5378], ["H", "2i", 0.4837, 0.967, 0.6197], ["O", "2i", 0.1734, 0.0529, 0.2481], ["O", "2i", 0.313, 0.5892, 0.2827], ["O", "2i", 0.4665, 0.6643, 0.1068], ["N", "2i", 0.3635, 0.3777, 0.1113], ["S", "2i", 0.0274, 0.7259, 0.9417], ["S", "2i", 0.433, 0.5728, 0.1983]], "relaxed_in": "r²SCAN+rVV10", "starting_structure": "a measured one from the Crystallography Open Database"}, "values": {"electron_mass_mₑ": 6.2, "electron_masses_by_direction_mₑ": {"at 10° from [110]": 2.8, "at 19° from [101]": 9.9, "at 15° from [011]": 31}, "electron_density_of_states_mass_mₑ": 6.8, "effective_density_of_conduction_states_at_300_K_per_cm3": 4.4e+20, "conduction_bottom_at": "zone-boundary point k = (0.5, −0.5, 0)", "distance_to_the_next_conduction_band_eV": 0.09, "hole_mass_mₑ": 7.9, "hole_masses_by_direction_mₑ": {"along a": 2.7, "at 17° from the normal to the ab plane": "over 50", "at 26° from [01−1]": "over 50"}, "hole_density_of_states_mass_mₑ": 10, "effective_density_of_valence_states_at_300_K_per_cm3": 8.3e+20, "valence_top_at": "zone-boundary point k = (0.5, 0, −0.5)", "distance_to_the_next_valence_band_eV": 0.03}, "ground_state": {"method": "r²SCAN+rVV10", "program": "dft", "energy_above_hull_meV_per_atom": 228, "magnetic_order": "none"}, "notes_on_the_results": {"notes": ["The valence band comes within 0.02 eV of its top at the zone-boundary point k = (0.5, −0.5, 0) too.", "Holes, whose edge lies at the zone-boundary point k = (0.5, 0, −0.5): 2.66 mₑ along a, 300 at 17° from the normal to the ab plane and 520 at 26° from [01−1], with a harmonic mean of 7.87. Their band comes within 0.02 eV of that edge at the zone-boundary point k = (0.5, −0.5, 0), where the gap counts as direct. Their density-of-states mass, with all bands and valleys, is 10.3 mₑ. At the edge's own wavevector, the next band lies 0.05 eV lower. Among the states within 0.1 eV of the edge, that vertical distance falls to about 0.03 eV.", "The remaining notes are on the crystal's structure and ground state.", "Its volume ends 7% smaller than in the measured structure from which it began. The calculation leaves out thermal and zero-point expansion."], "on_the_method": {"known_error": "We have no test on crystals of molecules or on bands as narrow as its electrons' and holes', whose masses depend strongly on the functional, and whose real carriers often hop as small polarons."}}, "run_times": {"this_property": ["r²SCAN+rVV10 single point with band energies, 5 runs (74 atoms, 18 k-points): from 33 s (bands at 42 k-points) to 2.8 min (bands at 320 k-points) on 16 vCPUs (Intel Xeon), summing to 7.6 min.", "BoltzTraP2, band interpolation and Boltzmann transport (74 atoms, 6 bands, 302 irreducible k-points): 3 s on 4 vCPUs (AMD EPYC).", "Together these used 2.0 vCPU-hours."]}}